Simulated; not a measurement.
{"formula": "Gd2SCl4", "space_group": "C2/c", "property": "lattice thermal conductivity", "of": {"temperature_K": 300}, "method": {"name": "the phonons' Boltzmann equation with three-phonon, four-phonon and isotope scattering but none by spins, and wave-like tunnelling between branches, on forces from r²SCAN", "program": "The DFT code, phono3py 4.13 and FourPhonon 1.3, with our own scripts for the force constants", "known_error": "In our test of r²SCAN near 300 K on 44 crystals that are bonded in three dimensions, it lay typically 13% above single crystals' measured values and 50% above polycrystals', and one in ten was off by a factor of 2. None of those was a metal or a magnet, or held hydrogen."}, "notes": ["The crystal is taken as perfectly ordered, and any mixing of its elements on one kind of site, as in a solid solution, would usually lower the conductivity, and greatly if their masses differ widely.", "The conductivity is a mean over directions, for the perfect lattice as it is at 0 K, whether or not that survives to this temperature.", "The force constants were fitted to the forces in 100 randomly displaced supercells, with Born charges found by perturbation theory with PBEsol, on the crystal as relaxed in that.", "The forces are those of the antiferromagnetic state that was calculated, at 0 K. Heat that the spins carry is left out, and so is their scattering of phonons. That scattering would lower the lattice's part, above all where the spins are disordered. In our test at 300 K, MnF₂, MnO and MnTe, and NiO and Fe₂O₃ with a U, came out at 0.7 to 1.4 times their measured conductivities, but Cr₂O₃ at 3.4 times.", "The strongest bonds set the cubic forces' share, which says little of a loosely held atom.", "The carriers' medians are weighted by the heat that each mode carries, and that of the free path needn't be the product of the other two. These medians follow whichever modes still carry the heat, so more scattering can raise them.", "Branches are counted from the lowest at each wavevector.", "The phonons' mesh has 486 wavevectors, and a listed mode's share of the heat is that of all its equivalent wavevectors together. The modes nearest Γ also stand for the longer waves that the mesh misses, so their shares, and those of the lowest frequencies, depend on the mesh. The four-phonon rates are sampled at random, so the lifetime and share of a mode that is scattered mostly that way can be far off.", "Tunnelling between branches is in the conductivity, and is left out of the shares of the heat and of the medians.", "An element's sites are numbered in the order in which the structure lists them.", "The heat capacity and the diffusivity too are the vibrations' alone.", "Wavevectors q are in the reciprocal axes of the conventional cell.", "The remaining notes are on the crystal's structure and ground state.", "The gap of a halide in r²SCAN is typically 25 to 35% too narrow, by our tests.", "r²SCAN can choose the wrong magnetic order, or give one to a crystal that really has none."], "caution": "The crystal's structure or ground state is in some doubt; see the notes after the results.", "values": {"conductivity_W_per_m_K": 1.1, "conductivity_by_axis_W_per_m_K": {"a": 0.81, "b": 0.92, "c": 1.5}, "isotopically_pure_conductivity_W_per_m_K": 1.1, "conductivity_in_100_nm_grains_W_per_m_K": 0.89, "conductivity_by_axis_within_one_100_nm_grain_W_per_m_K": {"a": 0.73, "b": 0.76, "c": 1.1}, "frequency_below_which_heat_is_carried_in_100_nm_grains_cm-1": {"50%": 42, "90%": 141}, "percent_of_heat_by_the_lowest_three_branches_in_100_nm_grains": 66, "lattice_thermal_diffusivity_mm2_per_s": 0.66, "isochoric_heat_capacity_MJ_per_m3_K": 1.64, "heat_carriers": {"median_free_path_nm": 15, "median_speed_km_per_s": 2.2, "median_lifetime_ps": 5.5, "percent_of_heat_capacity_that_carries_half_the_heat": 0.6}, "frequency_below_which_heat_is_carried_cm-1": {"50%": 36, "90%": 120}, "percent_of_heat_by_frequency_cm-1": {"0 to 20": 16, "20 to 40": 42, "40 to 60": 16, "60 to 80": 7, "80 to 100": 6, "100 to 120": 3, "120 to 140": 2, "140 to 160": 1, "160 to 180": 1, "180 to 200": 1, "over 200": 5}, "percent_of_heat_by_branch": {"1": 16, "2": 31, "3": 26, "4": 3, "5": 1, "6": 2, "7 to 42": 21}, "modes_that_carry_the_most_heat": [{"branch": 3, "at": "q = (0, 0, 1/9)", "equivalent_wavevectors": 2, "frequency_cm-1": 24, "speed_km_per_s": 4.3, "lifetime_ps": 46, "percent_of_heat": 7.7}, {"branch": 3, "at": "q = (0, 1/9, 0)", "equivalent_wavevectors": 2, "frequency_cm-1": 23, "speed_km_per_s": 3.9, "lifetime_ps": 24, "percent_of_heat": 3.6}, {"branch": 3, "at": "q = (0, 1/9, 1/9)", "equivalent_wavevectors": 4, "frequency_cm-1": 36, "speed_km_per_s": 4.3, "lifetime_ps": 10, "percent_of_heat": 3.4}, {"branch": 2, "at": "q = (0, 0, 1/9)", "equivalent_wavevectors": 2, "frequency_cm-1": 16, "speed_km_per_s": 2.9, "lifetime_ps": 36, "percent_of_heat": 2.7}, {"branch": 2, "at": "q = (0, 1/9, 0)", "equivalent_wavevectors": 2, "frequency_cm-1": 17, "speed_km_per_s": 2.9, "lifetime_ps": 28, "percent_of_heat": 2.3}, {"branch": 1, "at": "q = (0, 0, 1/9)", "equivalent_wavevectors": 2, "frequency_cm-1": 13, "speed_km_per_s": 2.5, "lifetime_ps": 43, "percent_of_heat": 2.3}, {"branch": 2, "at": "q = (1/3, 0, 0)", "equivalent_wavevectors": 2, "frequency_cm-1": 17, "speed_km_per_s": 2.5, "lifetime_ps": 26, "percent_of_heat": 2.1}, {"branch": 2, "at": "q = (1/3, 1/9, 0)", "equivalent_wavevectors": 4, "frequency_cm-1": 23, "speed_km_per_s": 2.8, "lifetime_ps": 13, "percent_of_heat": 2.1}], "heat_capacity_weighted_anharmonic_linewidth_percent_of_frequency": 3.9, "cubic_forces_at_classical_thermal_displacements_percent_of_harmonic": 18, "four_phonon_percent_of_heat_carrying_phonons_scattering": 16, "tunnelling_percent_of_conductivity": 20}, "structure": {"cell": {"a": 15.255, "b": 6.374, "c": 6.949, "beta": 98.03}, "sites": [["Gd", "8f", 0.1076, 0.2055, 0.0777], ["S", "4e", 0, 0.9358, 0.25], ["Cl", "8f", 0.0899, 0.3992, 0.4222], ["Cl", "8f", 0.2191, 0.0809, 0.8192]], "relaxed_in": "r²SCAN", "starting_structure": "a calculated one from the Materials Project"}, "ground_state": {"method": "r²SCAN", "program": "dft", "energy_above_hull_meV_per_atom": 2, "magnetic_order": "antiferromagnetic", "kind_of_order_is_decided_in_this_method": false}, "notes_on_the_results": {"notes": ["The conductivity would be 17% higher without four-phonon scattering, and unchanged in the relaxation-time approximation.", "Our own correction for the longest sound waves, which phono3py's mesh samples poorly, gives 12% of the conductivity.", "The grains' walls are taken to scatter every phonon. The conductivity in grains includes 0.22 W/(m K) of tunnelling, which was calculated again with the walls' scattering added to the modes' widths. The values by axis within one grain include tunnelling.", "Tunnelling isn't calculated again for the mean values without four-phonon scattering and with one isotope of each element, but is held at 0.22 W/(m K).", "By the fitted force constants, the lowest optical mode at Γ is 52 cm⁻¹, with 85% of its kinetic energy on Gd and 15% on Cl (11% on Cl1); and the lowest mode of the waves that double the cell, at the zone-boundary point q = (1, 0, 0), is 31 cm⁻¹, with 64% of its kinetic energy on Gd and 36% on Cl (27% on Cl2). Under 40 cm⁻¹ the fit can be off by tens of cm⁻¹, and can hide a weak instability. A mode can be low because its atoms are heavy, so these shares needn't show which atom is held most loosely.", "A separate calculation of its harmonic spectrum, by frozen waves, found no imaginary mode at its own wavevectors.", "The remaining notes are on the crystal's structure and ground state.", "Learned potentials relaxed some other structures of this formula and put them higher, and DFT didn't calculate them, so one may still be lower.", "The magnetic order is undecided, since the lowest states are too close to rank with confidence."]}, "run_times": {"this_property": ["Drawing of randomly displaced supercells: 2 s on 4 vCPUs (AMD EPYC).", "r²SCAN single point, 104 runs (spin-polarised): from 12 s (42 atoms, 4 k-points) to 58 s (70 atoms, 2×2×2 k-mesh) on 16 vCPUs, summing to 47 min.", "PBEsol single point (14 atoms, 36 k-points, spin-polarised): 20 s on 4 vCPUs (AMD EPYC).", "PBEsol single point (14 atoms, 120 k-points, spin-polarised): 13 s on 16 vCPUs (AMD EPYC).", "PBEsol relaxation (14 atoms, 36 k-points, spin-polarised, 6 steps): 16 s on 16 vCPUs (AMD EPYC).", "PBEsol single point with band energies, 2 runs (14 atoms, 120 k-points, spin-polarised): 16 s (bands at 15 k-points) and 29 s (bands at 79 k-points) on 16 vCPUs (AMD EPYC).", "PBEsol DFPT permittivity and Born charges with their ground state (14 atoms, 50 k-points, further k-points of its own for the field's response, spin-polarised): 65 s on 16 vCPUs (Intel Xeon).", "phono3py and FourPhonon, phonon Boltzmann transport with three-phonon scattering and randomly sampled four-phonon processes, after a fit of force constants to given forces (14 atoms, 486 three-phonon q-points): 5.5 min on 16 vCPUs (AMD EPYC).", "Together these used 15 vCPU-hours."]}}